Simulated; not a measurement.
{"formula": "CsAgAlF6", "space_group": "Pnma", "property": "effective masses", "method": {"name": "r²SCAN without spin–orbit coupling or phonons, as the bare bands' conductivity masses, averaged over each edge's carriers at 300 K", "program": "The DFT code and BoltzTraP2 26.3.1", "known_error": "We have no test on magnets or on bands as narrow as its electrons' and holes', whose masses depend strongly on the functional, and whose real carriers often hop as small polarons."}, "notes": ["A carrier's mass is the harmonic mean over directions.", "The distance to the next band is the least at one k-point, among the states within 0.1 eV of the edge.", "The moments are held in their order, which a real crystal may have lost at 300 K. Another order, even of nearly the same energy, can halve or double a heavy mass.", "Values are capped at 50 mₑ. A heavier mass is only rough, and the interpolation's noise can make it far too light.", "Coordinates of k are in the reciprocal axes of the conventional cell.", "The remaining notes are on the crystal's structure and ground state.", "r²SCAN can choose the wrong magnetic order, or give one to a crystal that really has none."], "caution": "Some of these results are doubtful; see the notes after them.", "structure": {"cell": {"a": 7.346, "b": 7.231, "c": 10.349}, "sites": [["Cs", "4c", 0.0271, 0.25, 0.3701], ["Ag", "4c", 0.2062, 0.25, 0.7453], ["Al", "4a", 0, 0, 0], ["F", "4c", 0.0457, 0.25, 0.0034], ["F", "4c", 0.4526, 0.25, 0.8384], ["F", "8d", 0.1237, 0.516, 0.8501], ["F", "8d", 0.2083, 0.5376, 0.0872]], "relaxed_in": "r²SCAN", "starting_structure": "a measured one from the Crystallography Open Database"}, "values": {"electron_mass_mₑ": 3.9, "electron_masses_by_direction_mₑ": {"along a": 1.4, "along c": 40, "along b": 43}, "electron_density_of_states_mass_mₑ": 6.8, "effective_density_of_conduction_states_at_300_K_per_cm3": 4.4e+20, "conduction_bottom_at": "zone-boundary point k = (0.5, 0, 0)", "distance_to_the_next_conduction_band_of_its_spin_eV": 0.0, "hole_mass_mₑ": 18, "hole_masses_by_direction_mₑ": {"along c": 11, "along b": 14, "along a": "over 50"}, "hole_density_of_states_mass_mₑ": 13, "effective_density_of_valence_states_at_300_K_per_cm3": 1.1e+21, "valence_top_at": "Γ", "distance_to_the_next_valence_band_of_its_spin_eV": 0.0}, "ground_state": {"method": "r²SCAN", "program": "dft", "energy_above_hull_meV_per_atom": 0, "magnetic_order": "antiferromagnetic"}, "notes_on_the_results": {"notes": ["The valence band comes within 0.02 eV of its top at the zone-boundary point k = (0.5, 0, 0) too.", "Holes, whose edge lies at Γ: 10.9 mₑ along c, 14.0 along b and 1300 along a, with a harmonic mean of 18.3. Their band comes within 0.02 eV of that edge at the zone-boundary point k = (0.5, 0, 0), where the gap counts as direct. Their density-of-states mass, with all bands and valleys, is 12.7 mₑ. At the edge's own wavevector, the next band of its spin lies 0.10 eV lower. Among the states within 0.1 eV of the edge, that vertical distance falls to zero.", "The gap of these bands, 0.86 eV, is well under HSE06's, 2.72, so their edges may be other states than the real ones, or have other shapes.", "The remaining notes are on the crystal's structure and ground state.", "Without a U, the gap in r²SCAN of a compound with moments on an open d shell can be several times too narrow."]}, "run_times": {"this_property": ["r²SCAN single point with band energies, 8 runs (36 atoms, 72 k-points, spin-polarised): from 52 s (bands at 1 k-point) to 4.2 min (bands at 160 k-points) on 16 vCPUs (AMD EPYC), summing to 24 min.", "BoltzTraP2, band interpolation and Boltzmann transport (36 atoms, 16 bands, 357 irreducible k-points): 5 s on 4 vCPUs (Intel Xeon).", "Together these used 6.3 vCPU-hours."]}}